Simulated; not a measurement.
{"formula": "Ta2VRh", "space_group": "P4/mmm", "property": "magnetic ground state among collinear orders", "method": {"name": "r²SCAN", "program": "dft", "known_error": "On metals of V to Ni other than oxides and halides in our tests, it told rightly whether a magnet has a net moment or is an antiferromagnet in 82 of 96, made strong magnets' net moments 14% too large on average, and gave moments to 13 of 22 that have no magnetic order. Its competing phases and elements may have used any of our builds. Put on one zero, their energies agreed within 0.13 meV per atom in nine of ten, but about one magnetic run in fifty ended in another state."}, "notes": ["The moments are spins alone, and a site's is that within a sphere whose radius is about 0.4 of its atom's shortest bond.", "The values with spin–orbit coupling rest on a further run, with no atom moved and the spins started along c. All the others leave it out.", "The polarisation is averaged over about 0.1 eV.", "Moments that are too large can reverse the polarisation's sign, as they do in iron.", "In our tests r²SCAN made most magnetic metals' net moments too large, a few by over half. A weak moment can be several times too large, and even a large one may not be real."], "caution": "Some of these results are doubtful; see the notes after them.", "structure": {"cell": {"a": 3.15, "c": 6.31}, "sites": [["Ta", "2g", 0, 0, 0.2417], ["V", "1c", 0.5, 0.5, 0], ["Rh", "1d", 0.5, 0.5, 0.5]], "relaxed_in": "r²SCAN", "starting_structure": "a calculated one from the Alexandria database"}, "values": {"magnetic_order": "ferromagnetic", "kind_of_order_is_decided_in_this_method": false, "net_moment_μB_per_formula_unit": 0.28, "magnetisation_T": 0.051, "site_moments_μB": {"Ta": -0.03, "V": 0.34}, "spin_polarisation_at_fermi_level_percent": 12, "with_spin_orbit": {"sizes_of_spin_moments_μB": {"V": 0.36}, "net_spin_moment_μB_per_formula_unit": 0.3}, "without_it_on_the_same_k_points": {"sizes_of_spin_moments_μB": {"V": 0.34}, "net_spin_moment_μB_per_formula_unit": 0.28}, "list_of_orders": [{"order": "parallel spins", "energy_meV_per_magnetic_atom": 0}, {"order": "no moments", "energy_meV_per_magnetic_atom": 3.6}]}, "ground_state": {"method": "r²SCAN", "program": "dft", "energy_above_hull_meV_per_atom": 36}, "notes_on_the_results": {"notes": ["By their coarse meshes of k-points, the list's energies can be several meV off.", "The magnetic order is undecided, since the lowest states are too close to rank with confidence. The values are for one of them. DFT often gives a metal weak moments that the real one lacks, so this one's may not be real.", "This is the lowest state found from eight collinear starts. The list's distances and energies, per V, are from rougher runs with fewer k-points, on the structure relaxed from parallel spins. With the two compared states relaxed and with the full k-points, the best other state lies 1.5 meV per V higher."]}}